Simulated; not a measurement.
{"material": "amorphous SiO₂/largely crystalline HfO₂ with an oxide layer of 75% La and 25% Ac", "family": "dipole layers between amorphous silica and largely crystalline hafnia", "design": {"dopant": "Ac", "codopant": "La", "share": 75}, "added_cations_1e14_per_cm2": {"Ac": 1.81, "La": 5.44}, "method": "Learned potentials made this structure. NEP89 quenched the two films, and PET-MAD relaxed them, and then, with every mass set to 25 u, melted the middle of the stack at 5000 K, held it at 3200 K for 4.5 ps, cooled it to 1400 K in 9 ps and then to 100 K, and relaxed it. r²SCAN at 500 eV (PAW, Γ point, dipole correction) then relaxed it for up to 12 steps, towards 0.12 eV/Å. Atoms tagged 0 stayed where the potentials put them, and those tagged 2 moved as one body. The undoped stacks' and crystalline oxides' values were calculated beforehand in the DFT code, with the same PAW files. A threshold shift is the vacuum step of a blank, which is the same stack with a layer of HfO₂, less this stack's.", "check_against_measurements": "This method missed its check: for six elements, differences between mean shifts were 0.32 V off, where 0.25 was allowed and predicting no change gives 0.44. That supports a large change's direction, and not its size. The other quantities are unchecked. No measured shift was compared for Ac.", "limits": "There is no silicon channel, gate metal or fixed charge, and the layer was put at the interface by hand. The potentials have no explicit long-range electrostatics. PET-MAD's energies favour large dipoles more than r²SCAN's do, so it probably exaggerates differences between layers. The slab's free faces can set its gap. The melt's height is fixed by an assumed volume for each oxide, which the added thickness mostly repeats.", "note": "This is one small glass. Its step scatters from glass to glass by 0.6 to 1.2 V, depending on the layer, so only the mean of many is a prediction. A state's shares are as the DFT code divides it among the atoms, and another division would give other shares.", "zero_of_the_shifts": "The blank only adds HfO₂ to HfO₂, which should shift nothing, yet its vacuum step lies 0.26 ± 0.05 V from that of the stack with no layer, for an unknown cause. So the zero of these shifts is unsure by about that much, and those from the blank were mostly more negative than the measured ones.", "threshold_shift_of_all_cells_V": {"mean": -0.598, "standard_error": 0.068, "cells": 128, "mean_from_the_stack_with_no_layer": -0.333}, "r2SCAN": {"vacuum_step_hafnia_less_silica_eV": -0.963, "slab_gap_eV": 4.292, "highest_filled_state_shares": {"Si": 0.0, "O": 0.95, "Hf": 0.05, "Ac": 0.0, "La": 0.0}, "lowest_empty_state_shares": {"Si": 0.0, "O": 0.36, "Hf": 0.53, "Ac": 0.0, "La": 0.1}, "threshold_shift_V": -0.821, "largest_force_left_eV_per_angstrom": 0.118, "dopants": {"Ac": {"effective_coordination_number": 6.26, "oxygen_bond_angstrom": 2.552, "share_of_its_oxygens_on_Si": 0.85, "share_of_its_oxygens_on_Hf": 0.23}, "La": {"effective_coordination_number": 5.81, "oxygen_bond_angstrom": 2.471, "share_of_its_oxygens_on_Si": 0.58, "share_of_its_oxygens_on_Hf": 0.58}}, "Si_O_Si_bridges": 36, "oxygens_on_one_Si": 24, "O_O_bonds": 0}, "structure_from_the_learned_potentials": {"cell_angstrom": [10.5, 10.5, 30.0], "elements": "Si Si Si O O Si O Si O O O O O Si O Si O Si O O O Si O O Si O O O O O Si Si Si O Si Si O Si O O O O Si O Si O O O O O Si Si O O O Si Si O O O Si O O Si O O O O O O O O O O Hf O Hf Hf Hf O O Hf O O O O O O Hf Hf O Hf Hf O O Hf Hf O O Hf Hf Hf O O O Hf O Hf O Hf Hf O O O O O Hf O O Hf O O O O O O O O O O Hf O O O O O Hf O O Hf O O O Hf O Ac O O O Ac O O La La O O La O La O La O La O", "tags": "01111111100001010101110111110010001100111110011111000000000100001001011121112222112112211221212212122121211122121112112211112121121122212122222111111111111111111111", "positions_angstrom": [[6.223, 4.49, 6.719], [6.326, 4.5, 9.857], [8.477, 2.455, 11.016], [8.628, 1.617, 16.415], [5.028, 3.698, 15.982], [0.74, 5.748, 11.052], [1.874, 5.099, 11.982], [1.423, 3.778, 15.604], [3.545, 7.312, 13.402], [4.187, 0.811, 6.068], [7.568, 8.087, 6.17], [6.368, 3.982, 8.247], [7.666, 4.291, 5.971], [4.734, 8.061, 12.688], [9.73, 7.758, 7.651], [9.058, 8.552, 15.249], [4.166, 2.169, 8.262], [6.14, 7.872, 15.234], [9.373, 4.705, 7.905], [9.482, 10.049, 14.729], [1.724, 9.373, 17.502], [4.42, 9.936, 19.738], [4.89, 8.663, 6.523], [5.629, 2.282, 13.879], [5.973, 3.688, 14.63], [1.158, 7.337, 11.018], [6.914, 6.084, 10.313], [6.766, 9.125, 10.688], [3.679, 10.112, 8.362], [10.27, 10.38, 7.379], [7.293, 10.303, 9.629], [9.988, 9.17, 8.392], [6.169, 7.696, 6.979], [6.127, 0.39, 8.544], [6.263, 7.623, 10.181], [3.595, 0.088, 11.753], [9.416, 6.224, 5.622], [9.2, 7.764, 6.116], [9.704, 3.045, 10.112], [0.81, 5.066, 9.585], [2.713, 9.466, 10.99], [0.176, 9.739, 11.513], [1.224, 8.922, 10.628], [8.571, 9.499, 9.07], [10.389, 3.931, 8.918], [4.98, 7.476, 11.176], [7.803, 1.109, 10.406], [7.343, 3.659, 10.875], [4.583, 9.714, 12.72], [7.442, 8.836, 15.587], [9.216, 4.729, 6.275], [3.746, 9.859, 6.742], [6.428, 7.874, 8.602], [5.076, 3.48, 6.113], [2.205, 9.547, 6.201], [0.645, 10.102, 6.045], [0.906, 2.618, 6.376], [0.977, 9.071, 9.013], [0.717, 1.18, 5.574], [4.856, 4.363, 10.424], [3.995, 2.358, 6.642], [5.842, 6.102, 6.681], [2.51, 2.918, 6.25], [4.596, 0.791, 9.025], [4.487, 0.891, 10.623], [0.59, 2.769, 7.996], [10.373, 3.712, 5.699], [9.184, 7.332, 14.202], [10.183, 8.895, 5.35], [6.228, 6.392, 15.794], [1.683, 9.358, 14.41], [4.834, 8.6, 15.833], [9.792, 4.637, 22.828], [7.774, 5.567, 20.836], [1.091, 4.267, 18.763], [2.189, 3.038, 19.816], [1.044, 0.502, 23.12], [6.292, 8.41, 24.217], [2.788, 3.164, 24.22], [6.292, 9.884, 22.828], [4.478, 0.6, 20.913], [4.414, 1.888, 16.992], [6.292, 1.912, 22.635], [0.626, 0.576, 20.962], [7.778, 2.536, 19.873], [4.54, 1.867, 24.593], [1.042, 1.872, 24.593], [2.307, 7.186, 16.224], [9.672, 2.091, 20.447], [9.792, 3.166, 24.22], [2.794, 9.887, 22.834], [9.724, 6.249, 20.348], [6.289, 3.162, 24.219], [4.41, 0.28, 18.374], [1.042, 7.12, 24.593], [9.795, 8.415, 24.222], [9.808, 9.567, 20.509], [2.792, 1.914, 22.634], [5.652, 4.822, 13.517], [4.542, 0.5, 23.119], [4.54, 5.748, 23.113], [8.897, 3.585, 16.591], [6.295, 7.16, 22.631], [10.098, 4.031, 20.258], [8.038, 1.867, 24.591], [0.936, 7.524, 17.713], [5.941, 6.058, 18.892], [3.849, 2.565, 20.637], [8.043, 7.117, 24.586], [1.041, 5.753, 23.117], [6.395, 7.263, 20.429], [1.038, 4.314, 24.646], [3.003, 0.824, 16.089], [8.307, 0.37, 21.033], [5.865, 9.135, 19.75], [4.541, 4.308, 24.641], [2.939, 9.318, 15.879], [5.05, 2.771, 18.788], [9.798, 1.916, 22.636], [2.793, 8.412, 24.22], [7.531, 4.153, 17.787], [2.277, 3.733, 17.051], [2.421, 6.142, 18.703], [4.518, 6.62, 20.982], [8.04, 4.31, 24.642], [10.241, 5.918, 18.447], [9.794, 9.887, 22.833], [4.959, 4.066, 20.9], [9.895, 8.226, 16.602], [6.291, 4.634, 22.828], [2.681, 7.132, 20.52], [2.763, 1.256, 12.472], [4.544, 7.115, 24.586], [2.791, 7.164, 22.633], [9.803, 7.166, 22.634], [0.061, 4.705, 15.862], [8.041, 5.749, 23.115], [1.118, 5.873, 21.04], [2.789, 4.636, 22.831], [8.042, 0.498, 23.12], [4.544, 9.557, 24.644], [8.041, 9.559, 24.645], [1.044, 9.562, 24.65], [6.559, 4.157, 19.572], [9.842, 5.667, 11.871], [1.329, 6.757, 13.907], [10.339, 2.831, 18.016], [8.434, 7.974, 20.256], [0.816, 2.332, 15.149], [3.733, 3.712, 12.35], [6.071, 1.06, 16.483], [6.151, 7.821, 13.554], [7.375, 0.909, 14.533], [0.527, 0.695, 13.197], [0.563, 8.039, 19.782], [9.523, 0.233, 18.876], [0.328, 0.711, 16.898], [7.618, 3.765, 14.881], [7.872, 5.703, 13.005], [2.4, 4.527, 14.564], [4.309, 5.778, 16.961], [3.206, 8.932, 19.938], [7.146, 0.653, 18.617], [8.906, 2.088, 12.532]]}, "structure_after_r2SCAN": {"cell_angstrom": [10.5, 10.5, 30.0], "elements": "Si Si Si O O Si O Si O O O O O Si O Si O Si O O O Si O O Si O O O O O Si Si Si O Si Si O Si O O O O Si O Si O O O O O Si Si O O O Si Si O O O Si O O Si O O O O O O O O O O Hf O Hf Hf Hf O O Hf O O O O O O Hf Hf O Hf Hf O O Hf Hf O O Hf Hf Hf O O O Hf O Hf O Hf Hf O O O O O Hf O O Hf O O O O O O O O O O Hf O O O O O Hf O O Hf O O O Hf O Ac O O O Ac O O La La O O La O La O La O La O", "tags": "01111111100001010101110111110010001100111110011111000000000100001001011121112222112112211221212212122121211122121112112211112121121122212122222111111111111111111111", "positions_angstrom": [[6.223, 4.49, 6.719], [6.301, 4.547, 9.839], [8.438, 2.499, 10.981], [8.597, 1.776, 16.297], [5.089, 3.885, 15.872], [0.717, 5.773, 11.004], [1.764, 5.078, 11.989], [1.507, 3.826, 15.5], [3.562, 7.433, 13.44], [4.187, 0.811, 6.068], [7.568, 8.087, 6.17], [6.368, 3.982, 8.247], [7.666, 4.291, 5.971], [4.714, 8.167, 12.658], [9.73, 7.758, 7.651], [9.069, 8.734, 15.134], [4.166, 2.169, 8.262], [6.21, 8.016, 15.137], [9.373, 4.705, 7.905], [9.473, 10.23, 14.61], [1.786, 9.54, 17.266], [4.366, 10.097, 19.502], [4.89, 8.663, 6.523], [5.639, 2.473, 13.762], [6.018, 3.869, 14.519], [1.218, 7.342, 10.993], [6.876, 6.133, 10.334], [6.765, 9.154, 10.678], [3.679, 10.112, 8.362], [10.27, 10.38, 7.379], [7.298, 10.319, 9.616], [9.988, 9.17, 8.392], [6.169, 7.696, 6.979], [6.127, 0.39, 8.544], [6.227, 7.666, 10.178], [3.552, 0.16, 11.73], [9.416, 6.224, 5.622], [9.2, 7.764, 6.116], [9.703, 3.057, 10.11], [0.821, 5.074, 9.546], [2.67, 9.535, 10.987], [0.099, 9.723, 11.445], [1.207, 8.929, 10.623], [8.571, 9.499, 9.07], [10.389, 3.931, 8.918], [4.915, 7.583, 11.137], [7.795, 1.148, 10.359], [7.322, 3.701, 10.834], [4.531, 9.818, 12.728], [7.459, 9.032, 15.487], [9.216, 4.729, 6.275], [3.746, 9.859, 6.742], [6.428, 7.874, 8.602], [5.076, 3.48, 6.113], [2.205, 9.547, 6.201], [0.645, 10.102, 6.045], [0.906, 2.618, 6.376], [0.977, 9.071, 9.013], [0.717, 1.18, 5.574], [4.819, 4.438, 10.346], [3.995, 2.358, 6.642], [5.842, 6.102, 6.681], [2.51, 2.918, 6.25], [4.596, 0.791, 9.025], [4.496, 0.912, 10.616], [0.59, 2.769, 7.996], [10.373, 3.712, 5.699], [9.186, 7.504, 14.103], [10.183, 8.895, 5.35], [6.406, 6.528, 15.633], [1.618, 9.464, 14.23], [4.856, 8.616, 15.78], [9.814, 4.801, 22.587], [7.777, 5.734, 20.606], [1.11, 4.43, 18.552], [2.223, 3.266, 19.65], [1.065, 0.666, 22.88], [6.314, 8.574, 23.977], [2.81, 3.328, 23.979], [6.314, 10.048, 22.588], [4.508, 0.722, 20.7], [4.331, 2.066, 16.797], [6.314, 2.076, 22.394], [0.652, 0.728, 20.722], [7.811, 2.738, 19.711], [4.562, 2.031, 24.352], [1.064, 2.036, 24.352], [2.318, 7.339, 16.049], [9.717, 2.268, 20.146], [9.814, 3.33, 23.979], [2.815, 10.051, 22.593], [9.736, 6.416, 20.13], [6.311, 3.327, 23.979], [4.228, 0.508, 18.191], [1.064, 7.284, 24.353], [9.817, 8.579, 23.981], [9.803, 9.737, 20.287], [2.814, 2.078, 22.394], [5.664, 5.005, 13.422], [4.564, 0.664, 22.879], [4.562, 5.913, 22.872], [8.949, 3.72, 16.443], [6.317, 7.325, 22.39], [10.14, 4.219, 20.046], [8.06, 2.032, 24.35], [0.977, 7.703, 17.544], [5.946, 6.209, 18.663], [3.887, 2.706, 20.388], [8.065, 7.282, 24.346], [1.063, 5.918, 22.876], [6.409, 7.442, 20.166], [1.06, 4.478, 24.406], [3.067, 0.933, 15.765], [8.307, 0.528, 20.804], [5.807, 9.286, 19.43], [4.562, 4.473, 24.4], [2.96, 9.438, 15.617], [5.149, 2.872, 18.612], [9.82, 2.081, 22.396], [2.815, 8.577, 23.979], [7.62, 4.321, 17.632], [2.367, 3.615, 16.925], [2.456, 6.272, 18.467], [4.553, 6.779, 20.755], [8.062, 4.474, 24.402], [10.268, 6.099, 18.249], [9.816, 10.051, 22.592], [4.949, 4.224, 20.698], [9.918, 8.429, 16.478], [6.313, 4.798, 22.587], [2.717, 7.258, 20.286], [2.715, 1.352, 12.391], [4.565, 7.28, 24.346], [2.813, 7.328, 22.392], [9.825, 7.33, 22.393], [0.22, 4.821, 15.885], [8.063, 5.913, 22.875], [1.14, 6.039, 20.807], [2.811, 4.801, 22.59], [8.064, 0.663, 22.879], [4.566, 9.721, 24.404], [8.063, 9.723, 24.405], [1.066, 9.727, 24.409], [6.568, 4.328, 19.379], [9.78, 5.765, 11.746], [1.282, 6.805, 13.837], [10.341, 2.909, 17.932], [8.433, 8.14, 20.033], [0.771, 2.465, 14.983], [3.731, 3.762, 12.313], [6.01, 1.22, 16.334], [6.174, 7.998, 13.458], [7.36, 1.074, 14.422], [0.477, 0.792, 13.034], [0.578, 8.209, 19.578], [9.504, 0.378, 18.657], [0.317, 0.794, 16.715], [7.663, 3.93, 14.751], [7.83, 5.903, 12.919], [2.511, 4.61, 14.522], [4.341, 6.016, 16.679], [3.167, 9.08, 19.736], [7.088, 0.876, 18.439], [8.854, 2.124, 12.491]]}, "run_times": ["melt and quench of 2 cells with the learned potential PET-MAD, 64 runs (164 atoms): 1,995 to 6,386 s each on 4 vCPUs (AMD EPYC, Intel Xeon).", "r²SCAN relaxation, 128 runs (164 atoms): 280 to 3,078 s each on 16 vCPUs (AMD EPYC, Intel Xeon).", "HSE06 single point, 4 runs (164 atoms): 790 to 1,304 s each on 16 vCPUs (AMD EPYC, Intel Xeon)."]}